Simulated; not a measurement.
{"formula": "GdCl3", "space_group": "P6_3/m", "property": "electronic permittivity and Born charges", "method": {"name": "HSE06 perturbation theory, with the ions held, on the structure from r²SCAN, in its magnetic order", "program": "dft", "known_error": "In our tests of HSE06 on 15 magnetic insulators, beside four in which it gave no value or didn't finish, the electronic permittivity was typically 6% from the measured one, and no crystal's mean error was much over 10%, except in two compounds of Eu, whose values were 20 and 51% too high."}, "notes": ["The indices and the reflectance, at normal incidence, hold well below the gap and above the vibrations, and the polarisability is by Clausius and Mossotti's relation. A single permittivity is a mean over directions, and the single index and the reflectance follow from the mean electronic permittivity. The principal indices are listed lowest first, and the birefringence is their spread.", "Tensors have x along a and y in the plane of a and b, and a Born tensor is that of the atom at its site's listed position, with a row for each direction of the field.", "The structure's stability wasn't tested in HSE06.", "The remaining notes are on the crystal's structure and ground state.", "The gap of a halide in r²SCAN is typically 25 to 35% too narrow, by our tests.", "r²SCAN can choose the wrong magnetic order, or give one to a crystal that really has none."], "caution": "The crystal's structure or ground state is in some doubt; see the notes after the results.", "structure": {"cell": {"a": 7.447, "c": 4.09}, "sites": [["Gd", "2c", "1/3", "2/3", 0.25], ["Cl", "6h", 0.392, 0.0893, 0.25]], "relaxed_in": "r²SCAN", "starting_structure": "a measured one from the Crystallography Open Database"}, "values": {"electronic_permittivity": 3.54, "refractive_index": 1.88, "principal_refractive_indices": [1.855, 1.855, 1.938], "birefringence": 0.083, "reflectance_below_the_gap": 0.094, "electronic_polarisability_Å3_per_formula_unit": 10.8, "electronic_permittivity_tensor": [[3.44, 0, 0], [0, 3.44, 0], [0, 0, 3.75]], "born_charges_e": [{"site": "Gd", "mean": 3.83, "tensor": [[3.55, -0.04, 0], [0.04, 3.55, 0], [0, 0, 4.39]]}, {"site": "Cl", "mean": -1.28, "tensor": [[-0.67, -0.01, 0], [-0.04, -1.69, 0], [0, 0, -1.46]]}]}, "ground_state": {"method": "r²SCAN", "program": "dft", "energy_above_hull_meV_per_atom": 0, "magnetic_order": "ferromagnetic", "kind_of_order_is_decided_in_this_method": false}, "notes_on_the_results": {"notes": ["The remaining notes are on the crystal's structure and ground state.", "The magnetic order is undecided, since the lowest states are too close to rank with confidence.", "The gap depends on the order: in r²SCAN and on the same k-points, another state, with opposed spins and no net moment, has a gap that is 0.06 eV wider."]}, "run_times": {"this_property": ["HSE06 single point (8 atoms, 16 k-points, spin-polarised): 12 s on 16 vCPUs (AMD EPYC).", "HSE06 DFPT permittivity and Born charges with their ground state (8 atoms, 16 k-points, further k-points of its own for the field's response, spin-polarised): 2.3 min on 16 vCPUs (AMD EPYC).", "Together these used 40 vCPU-minutes."]}}